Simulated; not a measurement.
{"formula": "C24H14F12N4O8Rh2", "space_group": "P-1", "property": "relaxed structure and formation energy", "method": {"name": "r²SCAN+rVV10", "program": "dft", "known_error": "On molecular and organic crystals with hydrogen in our tests, none with a Hubbard U, it put 14 formation energies 0.1 eV per atom below their measured enthalpies, and made volumes 5% too small, on average. Its competing phases and elements may have used any of our builds. Put on one zero, their energies agreed within 0.13 meV per atom in nine of ten, but about one magnetic run in fifty ended in another state."}, "notes": ["The hull is built from a list of measured and predicted phases of these elements, in the same method. Most of those were relaxed by a learned potential and then loosely by DFT, which in a few left the potential's cell as it was.", "In our tests the cohesive energies of 22 transition metals missed by 0.4 eV per atom on average, and a compound carries its elements' errors in proportion.", "The formation energy leaves out zero-point energy, which matters with so much hydrogen.", "An organic compound can lie far above the hull and still keep, since its bonds change only over high barriers.", "The groups are judged by their atoms' distances, and leave out bonds to metals.", "A label such as C1 counts that element's sites, in the structure's order.", "The formation energy is relative to fcc Rh, graphite, O₂ molecules, N₂ molecules, H₂ molecules and F₂ molecules.", "Our list of phases has no other structure of this formula, so none was compared."], "caution": "Some of these results are doubtful; see the notes after them.", "structure": {"cell": {"a": 8.46, "b": 9.217, "c": 11.71, "alpha": 66.77, "beta": 87.77, "gamma": 62.06}, "sites": [["Rh", "2i", 0.0128, 0.0126, 0.0978], ["C", "2i", 0.0414, 0.6808, 0.1241], ["C", "2i", 0.0731, 0.4876, 0.2026], ["C", "2i", 0.1057, 0.0465, 0.3507], ["C", "2i", 0.2077, 0.1926, 0.6136], ["C", "2i", 0.3244, 0.0341, 0.469], ["C", "2i", 0.3195, 0.5741, 0.4481], ["C", "2i", 0.3471, 0.8587, 0.0138], ["C", "2i", 0.3622, 0.5629, 0.566], ["C", "2i", 0.3593, 0.0931, 0.5588], ["C", "2i", 0.4572, 0.5115, 0.3822], ["C", "2i", 0.4437, 0.2388, 0.9744], ["C", "2i", 0.4692, 0.941, 0.4135], ["O", "2i", 0.021, 0.735, 0.0067], ["O", "2i", 0.0447, 0.7601, 0.1892], ["O", "2i", 0.2627, 0.8779, 0.9185], ["O", "2i", 0.2872, 0.9008, 0.1023], ["N", "2i", 0.0427, 0.0361, 0.2691], ["N", "2i", 0.1545, 0.0748, 0.4398], ["H", "2i", 0.1381, 0.1159, 0.6572], ["H", "2i", 0.1793, 0.6329, 0.4068], ["H", "2i", 0.1064, 0.3222, 0.5395], ["H", "2i", 0.2574, 0.2189, 0.6834], ["H", "2i", 0.2547, 0.6126, 0.617], ["H", "2i", 0.4238, 0.5204, 0.2905], ["H", "2i", 0.4388, 0.8958, 0.3487], ["F", "2i", 0.0143, 0.5179, 0.6992], ["F", "2i", -0.0185, 0.5721, 0.8648], ["F", "2i", 0.2521, 0.3741, 0.249], ["F", "2i", 0.3658, 0.1998, 0.901], ["F", "2i", 0.3788, 0.4187, 0.9205], ["F", "2i", 0.3937, 0.1932, 0.0864]], "relaxed_in": "r²SCAN+rVV10", "before_relaxation": {"source": "a measured one from the Crystallography Open Database", "space_group": "P-1", "cell": {"a": 8.57, "b": 9.135, "c": 11.871, "alpha": 67.55, "beta": 88.81, "gamma": 63.9}, "sites": [["Rh", "2i", 0.0175, 0.0132, 0.0957], ["C", "2i", 0.0273, 0.6868, 0.1224], ["C", "2i", 0.0526, 0.4995, 0.1964], ["C", "2i", 0.1135, 0.0466, 0.3504], ["C", "2i", 0.2257, 0.1735, 0.6243], ["C", "2i", 0.3265, 0.0344, 0.47], ["C", "2i", 0.327, 0.57, 0.4489], ["C", "2i", 0.3355, 0.8551, 0.0126], ["C", "2i", 0.3694, 0.5604, 0.5627], ["C", "2i", 0.3703, 0.0819, 0.565], ["C", "2i", 0.4551, 0.5111, 0.3856], ["C", "2i", 0.464, 0.2402, 0.9791], ["C", "2i", 0.464, 0.9509, 0.408], ["O", "2i", 0.0042, 0.7404, 0.0081], ["O", "2i", 0.0369, 0.7655, 0.1868], ["O", "2i", 0.2507, 0.8738, 0.9196], ["O", "2i", 0.2832, 0.8978, 0.099], ["N", "2i", 0.0537, 0.036, 0.2692], ["N", "2i", 0.1612, 0.0732, 0.4446], ["H", "2i", 0.1169, 0.1855, 0.592], ["H", "2i", 0.2094, 0.6173, 0.4151], ["H", "2i", 0.2134, 0.2901, 0.6067], ["H", "2i", 0.2539, 0.1037, 0.7123], ["H", "2i", 0.2804, 0.6018, 0.6059], ["H", "2i", 0.4264, 0.5181, 0.3079], ["H", "2i", 0.4358, 0.9197, 0.3483], ["F", "2i", 0.016, 0.5135, 0.7001], ["F", "2i", 0.0177, 0.5561, 0.8613], ["F", "2i", 0.2243, 0.3848, 0.2339], ["F", "2i", 0.3799, 0.2078, 0.9062], ["F", "2i", 0.4056, 0.4162, 0.9313], ["F", "2i", 0.4163, 0.1927, 0.0869]]}}, "values": {"formation_energy_eV_per_atom": -0.654, "energy_above_hull_meV_per_atom": 278, "cohesive_energy_eV_per_atom": 5.06, "band_gap_eV": 0.64, "gap_is_direct": true, "least_direct_gap_eV": 0.64, "density_g_per_cm3": 2.1, "volume_Å3_per_atom": 11.39, "magnetic_order": "none", "covalent_groups_of_non_metals_per_formula_unit": {"C2F3O2": 4, "C10H8N4": 1, "C6H6": 1}, "dimensions_of_bonding": 1, "is_polar": false, "nearest_neighbours_Å": {"C–H": 1.08, "C–N": 1.17, "C–O": 1.25, "C–F": 1.32, "C–C": 1.36, "Rh–O": 2.03}, "neighbours": {"Rh": "4 O (1 at 2.03 and 3 at 2.04 Å), 1 N at 2.14 Å and 1 Rh at 2.42 Å", "C1 and C7": "2 O at 1.25 to 1.26 Å (129 to 130° apart) and 1 C at 1.54 to 1.55 Å", "C2 and C11": "3 F at 1.32 to 1.35 Å and 1 C at 1.54 to 1.55 Å", "C3": "2 N at 1.17 and 1.29 Å (173° apart)", "C4": "3 H at 1.09 Å and 1 C at 1.48 Å", "C5": "1 N at 1.32 Å and 2 C at 1.43 and 1.46 Å", "C6, C8, C10 and C12": "1 H at 1.08 to 1.09 Å and 2 C at 1.36 to 1.43 Å (C–C–C 120 to 122°)", "C9": "3 C (1 at 1.36, 1 at 1.46 and 1 at 1.48 Å)", "O1, O2, O3 and O4": "1 C at 1.25 to 1.26 Å and 1 Rh at 2.03 to 2.04 Å (C–O–Rh 117 to 118°)", "N1": "1 C at 1.17 Å and 1 Rh at 2.14 Å (C–N–Rh 160°)", "N2": "2 C at 1.29 and 1.32 Å (122° apart)", "H1, H2, H3, H4, H5, H6 and H7": "1 C at 1.08 to 1.09 Å", "F1, F2, F3, F4, F5 and F6": "1 C at 1.32 to 1.35 Å"}, "lowest_mixture_of_other_formulas": [{"formula": "NH4(HF)3F", "space_group": "R3c", "share_of_atoms": 0.375, "formation_energy_eV_per_atom": -1.365, "structure_is_from": "the Materials Project"}, {"formula": "C", "share_of_atoms": 0.297}, {"formula": "CO2", "space_group": "Pa-3", "share_of_atoms": 0.188, "formation_energy_eV_per_atom": -1.384, "structure_is_from": "the Materials Project"}, {"formula": "CF4", "space_group": "C2/c", "share_of_atoms": 0.078, "formation_energy_eV_per_atom": -2.036, "structure_is_from": "the Materials Project"}, {"formula": "N2", "space_group": "P4_2/mnm", "share_of_atoms": 0.031, "formation_energy_eV_per_atom": -0.047, "structure_is_from": "the Materials Project"}, {"formula": "Rh", "share_of_atoms": 0.031}], "energy_above_that_mixture_meV_per_atom": 278}, "measured": ["The calculation began from the structure of COD 4321671 (Inorganic Chemistry, 2000, doi:10.1021/ic0007097)."], "notes_on_the_results": {"notes": ["DFT reaches this structure both by itself and after a learned potential has taken the relaxation's first steps. No distortion of lower symmetry was looked for, except any that an order of spins or orbitals brings, so the crystal may be unstable against one.", "With a gap as narrow as this crystal's, r²SCAN+rVV10 can put the wrong valley lowest, as it does in Ge.", "The strongest bonds, judged by their lengths, form chains and separate C₆H₆ groups, and the shortest contact between those is H–H at 2.36 Å. Between atoms other than H it is O–F at 2.76 Å.", "No moments survive from a start with parallel spins.", "The band gap is direct, at the zone-boundary point k = (0.5, 0.5, 0). The valence bands are as high at Γ, to within 0.01 eV. Here k is in the reciprocal axes of the conventional cell.", "In our tests on compounds of Rh, Ir, Pd, Pt or Au with oxygen or a halogen, so narrow a gap in r²SCAN+rVV10 was typically 45 to 65% narrower than HSE06's, which may itself be too wide."]}, "run_times": {"relaxation_and_ground_state": ["The learned potential PET-MAD, first guess at the structure, which DFT may not use (64 atoms): 81 s on 4 vCPUs (AMD EPYC).", "r²SCAN+rVV10 single point, 4 runs (64 atoms): from 20 s (12 k-points, spin-polarised) to 52 s (96 k-points) on 16 vCPUs (AMD EPYC), summing to 2.4 min.", "r²SCAN+rVV10 relaxation, 4 runs (64 atoms): from 51 s (60 k-points, 5 steps) to 2.1 min (36 k-points, 15 steps) on 16 vCPUs (AMD EPYC), summing to 5.2 min.", "r²SCAN+rVV10 single point with band energies, 2 runs (64 atoms, 48 k-points): 44 s (bands at 55 k-points) and 69 s (bands at 131 k-points) on 16 vCPUs (AMD EPYC).", "Together these used 2.6 vCPU-hours."]}}